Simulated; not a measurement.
{"formula": "YScPdPt", "space_group": "F-43m", "property": "Bader charges", "method": {"name": "r²SCAN, with Bader's analysis of the density", "program": "our DFT code", "known_error": "In our tests on over 100 crystals, our DFT code's and VASP's mean charges of an element differed by 0.01 e in the median, and by about 0.3 e at most, in perchlorates, where our DFT code's match a calculation with all the electrons."}, "notes": ["A Bader charge is not an oxidation state: in a salt it's usually smaller, and in an alloy it also counts how the atoms share the space.", "Our own script averages the atoms' charges, and gives any maximum of the density on a bond between two like atoms of a non-metal or metalloid to those atoms.", "Electrons between the atoms, as in an electride, count as an atom's unless the density has a maximum there.", "The values leave out spin–orbit coupling."], "structure": {"cell": {"a": 6.786}, "sites": [["Y", "4a", 0, 0, 0], ["Sc", "4b", 0.5, 0.5, 0.5], ["Pd", "4c", 0.25, 0.25, 0.25], ["Pt", "4d", 0.75, 0.75, 0.75]], "relaxed_in": "r²SCAN", "starting_structure": "a calculated one from the Alexandria database"}, "values": {"mean_charges_e": {"Y": 1.72, "Sc": 1.62, "Pd": -1.36, "Pt": -1.98}, "mean_basin_volumes_Å3": {"Y": 14.1, "Sc": 11.2, "Pd": 24.3, "Pt": 28.6}}, "ground_state": {"method": "r²SCAN", "program": "our DFT code", "energy_above_hull_meV_per_atom": 60, "magnetic_order": "none"}, "run_times": {"this_property": ["Our DFT code, r²SCAN single point with Bader charges (4 atoms, 14×14×14 k-mesh): 17 s on 4 vCPUs (Intel Xeon)."]}}